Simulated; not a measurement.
{"formula": "TlCuHfS3", "space_group": "Cmcm", "property": "surface energy and band edges", "of": {"face": "(0 1 0)", "termination": "Tl, with 2 S at 1.96 Å beneath it as cut"}, "method": {"name": "r²SCAN on a slab, with HSE06 for the band edges that are marked so", "program": "dft", "known_error": "In our tests on ten faces, ionisation energies were on average 0.4 eV off in HSE06 and 0.8 in r²SCAN, and up to 1.1 and 1.7 too low (MgO), and seven faces' affinities 0.3 and 0.4 eV off on average, and up to 0.9 and 1.2; the surface energy is untested."}, "notes": ["The cut isn't flat, but goes round some atoms.", "The cut breaks 22.1 Tl–S (3.20 to 3.39 Å) bonds per nm², for the two new faces together.", "The slab is bare and stoichiometric. A learned potential (PET-OMat) chose its cut and starting positions, from which r²SCAN relaxed it, with its middle held. A reconstruction may have been missed.", "The remaining notes are on the crystal's structure and ground state.", "r²SCAN puts Cu's and Ag's filled d levels too high, so such a compound's gap is typically 0.6 to 1.1 eV too narrow, and can close."], "structure": {"cell": {"a": 3.704, "b": 14.248, "c": 9.76}, "sites": [["Tl", "4c", 0, 0.2578, 0.25], ["Cu", "4c", 0, 0.5398, 0.25], ["Hf", "4a", 0, 0, 0], ["S", "4c", 0, 0.9409, 0.25], ["S", "8f", 0, 0.3795, 0.5486]], "relaxed_in": "r²SCAN", "starting_structure": "a calculated one from the Materials Project", "slab": {"atoms": 36, "thickness_A": 21.4, "surface_cell": {"a": 3.7, "b": 9.76, "gamma": 90.0}}}, "values": {"surface_energy_J_per_m2": 0.23, "ionisation_energy_eV": 4.07, "electron_affinity_eV": 3.02, "ionisation_energy_hse06_eV": 4.49, "electron_affinity_hse06_eV": 2.74, "gap_at_face_eV": 1.05, "tensile_surface_stress_averaged_over_directions_N_per_m": 0.2, "outer_atoms_move_out_from_slab_middle_A": {"Tl": -0.46}}, "ground_state": {"method": "r²SCAN", "program": "dft", "energy_above_hull_meV_per_atom": 0, "magnetic_order": "none"}, "notes_on_the_results": {"notes": ["The values leave out spin–orbit coupling, which takes the crystal's gap from 1.05 to 1.04 eV, and can move both band edges.", "Another cut of this face gives 0.24 J/m²."]}, "run_times": {"this_property": ["The learned potential PET-OMat, first guess at the structure, which DFT may not use (12 atoms): 10 s on 4 vCPUs (AMD EPYC).", "The learned potential PET-OMat, screening and relaxations of candidate slabs, 3 runs (at most 128 atoms): from 72 s (1 face) to 5.2 min (15 faces) on 16 vCPUs, summing to 7.8 min.", "r²SCAN relaxation in a fixed cell, 2 runs (24 atoms, 10 k-points, cell with vacuum, 5 steps): 23 to 38 s each on 16 vCPUs.", "r²SCAN single point, 4 runs: from 16 s (12 atoms, 72 k-points) to 28 s (24 atoms, 18 k-points, cell with vacuum) on 4 vCPUs (Intel Xeon), summing to 87 s.", "r²SCAN relaxation in a fixed cell, 6 runs (cell with vacuum): from 21 s (36 atoms, 10 k-points, 4 steps) to 71 s (60 atoms, 12 k-points, 7 steps) on 16 vCPUs (AMD EPYC), summing to 3.6 min.", "r²SCAN single point, 8 runs: from 15 s (36 atoms, 18 k-points, cell with vacuum) to 1.9 min (36 atoms, 75 k-points, cell with vacuum) on 16 vCPUs (AMD EPYC), summing to 5.4 min.", "r²SCAN single point, 7 runs: from 15 s (12 atoms, 60 k-points) to 53 s (24 atoms, 12 k-points, cell with vacuum) on 4 vCPUs (AMD EPYC), summing to 3.3 min.", "r²SCAN single point with band energies, 4 runs (cell with vacuum): from 26 s (36 atoms, 24 k-points, bands at 21 k-points) to 1.8 min (60 atoms, 16 k-points, bands at 21 k-points) on 16 vCPUs (AMD EPYC), summing to 4.0 min.", "r²SCAN single point with band energies, 2 runs (12 atoms, bands at 1 k-point): 8 s (48 k-points) and 9 s (81 k-points) on 4 vCPUs (AMD EPYC).", "HSE06 single point with band energies (12 atoms, 81 k-points, bands at 4 k-points): 30 s on 16 vCPUs (AMD EPYC).", "HSE06 single point, 4 runs (cell with vacuum): from 42 s (24 atoms, 4 k-points) to 87 s (36 atoms, 5 k-points) on 16 vCPUs (AMD EPYC), summing to 4.3 min.", "Together these used 7.5 vCPU-hours.", "These runs were for 4 cuts of its faces together."]}}